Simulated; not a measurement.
{"formula": "AgGa4Se7", "space_group": "Pmn2_1", "property": "relaxed structure and formation energy", "method": {"name": "r²SCAN+rVV10", "program": "dft", "known_error": "On compounds with a large volume per atom in our tests, it missed measured formation enthalpies by 0.06 eV per atom and volumes by 1.7% on average. Its competing phases and elements may have used any of our builds. Put on one zero, their energies agreed within 0.13 meV per atom in nine of ten, but about one magnetic run in fifty ended in another state."}, "notes": ["The hull is built from a list of measured and predicted phases of these elements, in the same method. Most of those were relaxed by a learned potential and then loosely by DFT, which in a few left the potential's cell as it was.", "In our tests the cohesive energies of 22 transition metals missed by 0.4 eV per atom on average, and a compound carries its elements' errors in proportion.", "A label such as Ga1 counts that element's sites, in the structure's order.", "The formation energy is relative to fcc Ag, α-Ga and trigonal Se.", "Our list of phases has no other structure of this formula, so none was compared.", "r²SCAN+rVV10 can give a metal moments that are too large, or that the real one lacks, and can choose the wrong order."], "caution": "Some of these results are doubtful; see the notes after them.", "structure": {"cell": {"a": 14.629, "b": 6.846, "c": 6.384}, "sites": [["Ag", "2a", 0, 0.2268, 0], ["Ga", "4b", 0.1267, 0.3297, 0.4573], ["Ga", "4b", 0.2357, 0.8234, 0.4421], ["Se", "2a", 0, 0.1179, 0.3835], ["Se", "4b", 0.1054, 0.6492, 0.305], ["Se", "4b", 0.1417, 0.3791, 0.8281], ["Se", "4b", 0.2361, 0.8429, 0.8291]], "relaxed_in": "r²SCAN+rVV10", "before_relaxation": {"source": "a calculated one from the Alexandria database", "space_group": "Pmn2_1", "cell": {"a": 14.787, "b": 6.998, "c": 6.562}, "sites": [["Ag", "2a", 0, 0.2483, 0], ["Ga", "4b", 0.1271, 0.3333, 0.4544], ["Ga", "4b", 0.2371, 0.8275, 0.4412], ["Se", "2a", 0, 0.1269, 0.3716], ["Se", "4b", 0.1071, 0.6514, 0.3101], ["Se", "4b", 0.1425, 0.3794, 0.8224], ["Se", "4b", 0.2364, 0.8416, 0.8252]]}}, "values": {"formation_energy_eV_per_atom": -0.505, "energy_above_hull_meV_per_atom": 101, "cohesive_energy_eV_per_atom": 3.36, "band_gap_eV": 0.0, "states_at_fermi_level_per_eV_per_atom": 0.06, "unenhanced_sommerfeld_coefficient_mJ_per_K2_per_mol_of_atoms": 0.15, "density_g_per_cm3": 4.88, "volume_Å3_per_atom": 26.64, "magnetic_order": "ferromagnetic", "kind_of_order_is_decided_in_this_method": false, "net_moment_μB_per_formula_unit": 0.99, "dimensions_of_bonding": 3, "is_polar": true, "nearest_neighbours_Å": {"Ga–Se": 2.38, "Ag–Se": 2.56}, "neighbours": {"Ag": "3 Se (1 at 2.56 and 2 at 2.57 Å) [AgSe₃, with angles of 108 and 122°]", "Ga1 and Ga2": "4 Se at 2.38 to 2.47 Å [GaSe₄ tetrahedron, angles 101 to 119°]", "Se1 and Se3": "2 Ga at 2.38 to 2.40 Å and 1 Ag at 2.56 to 2.57 Å", "Se2": "2 Ga at 2.41 Å (102° apart)", "Se4": "3 Ga (1 at 2.43 and 2 at 2.47 Å)"}, "shortest_distances_of_other_pairs_Å": {"Ag–Ga": 3.53, "Ga–Ga": 3.71}, "lowest_mixture_of_other_formulas": [{"formula": "Ga2Se3", "space_group": "Cc", "share_of_atoms": 0.625, "formation_energy_eV_per_atom": -0.694, "structure_is_from": "the Materials Project"}, {"formula": "AgGaSe2", "space_group": "I-42d", "share_of_atoms": 0.333, "formation_energy_eV_per_atom": -0.515, "structure_is_from": "the Materials Project"}, {"formula": "Se", "share_of_atoms": 0.042}], "energy_above_that_mixture_meV_per_atom": 101}, "notes_on_the_results": {"notes": ["DFT reaches this structure both by itself and after a learned potential has taken the relaxation's first steps. No distortion of lower symmetry was looked for, except any that an order of spins or orbitals brings, so the crystal may be unstable against one.", "The states at the Fermi level are averaged over about 0.1 eV. Its bands overlap so little that this average may be what gives it most of them, so they and the Sommerfeld coefficient are only rough.", "Another state ties with parallel spins, which are shown by convention.", "Through its 3 Se, Ag shares corners with 6 Ga. Through its 4 Se, Ga1 shares corners with 2 Ag and 5 Ga (Ga–Se–Ga 101 to 108°). Through its 4 Se, Ga2 shares corners with 1 Ag and 6 Ga (Ga–Se–Ga 102 to 110°).", "The magnetic order is undecided, since the lowest states are too close to rank with confidence.", "Any gap is under 0.05 eV, as the valence and conduction bands touch or nearly do. They are at most 0.03 eV apart.", "Its bands, in r²SCAN+rVV10, touch or overlap only slightly, and that functional can close a real gap."]}, "run_times": {"relaxation_and_ground_state": ["The learned potential PET-MAD, first guess at the structure, which DFT may not use (24 atoms): 15 s on 4 vCPUs (AMD EPYC).", "r²SCAN+rVV10 single point, 19 runs: from 16 s (24 atoms, 60 k-points, light settings) to 2.1 min (48 atoms, 32 k-points, spin-polarised, light settings) on 16 vCPUs, summing to 20 min.", "r²SCAN+rVV10 relaxation, 3 runs (24 atoms): from 29 s (24 k-points, 6 steps) to 1.7 min (60 k-points, spin-polarised, 8 steps) on 16 vCPUs, summing to 2.8 min.", "r²SCAN+rVV10 single point with band energies, 7 runs (24 atoms, 144 k-points, spin-polarised): from 66 s (bands at 12 k-points) to 2.5 min (bands at 104 k-points) on 16 vCPUs (AMD EPYC), summing to 11 min.", "Together these used 9.0 vCPU-hours."]}}